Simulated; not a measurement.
{"formula": "Ca2MgMoO6", "space_group": "P2_1/c", "property": "band gap under pressure", "method": {"name": "r²SCAN, from cells of slightly less and more volume with the shape and atoms relaxed, at 0 K", "program": "dft", "known_error": "In our tests of r²SCAN on nine mostly stiff crystals without moments, the gap's dE/d ln V was on average 1.0 eV from the measured one and its dE/dP 7 meV per GPa, though a soft crystal's error per GPa can be many times that."}, "notes": ["The remaining notes are on the crystal's structure and ground state.", "The gap in r²SCAN is typically 20 to 30% too narrow, by our tests."], "caution": "Some of these results are doubtful; see the notes after them.", "structure": {"cell": {"a": 5.39, "b": 5.551, "c": 9.378, "beta": 124.97}, "sites": [["Ca", "4e", 0.236, 0.0523, 0.7479], ["Mg", "2a", 0, 0, 0], ["Mo", "2d", 0.5, 0, 0.5], ["O", "4e", 0.1698, 0.195, 0.4563], ["O", "4e", 0.2592, 0.716, 0.4511], ["O", "4e", 0.348, 0.0272, 0.2595]], "relaxed_in": "r²SCAN", "starting_structure": "a calculated one from the Alexandria database"}, "values": {"gap_slope_with_pressure_meV_per_GPa": 11.3, "gap_slope_with_log_volume_eV": -1.67, "least_direct_gap_slope_with_log_volume_eV": -0.91, "hydrostatic_bulk_modulus_GPa": 149}, "ground_state": {"method": "r²SCAN", "program": "dft", "energy_above_hull_meV_per_atom": 0, "band_gap_eV": 2.94, "magnetic_order": "none"}, "notes_on_the_results": {"notes": ["With 2% less and more volume (steps of 0.02 in ln V), and the shape and atoms relaxed, the pressure changes by +3.11 and −2.84 GPa, which is a bulk modulus of 149 GPa. Each 1% of volume changes a by 0.32%, b by 0.34% and c by 0.34%, and the angles too.", "The r²SCAN gap changes by +34 meV when squeezed and by −33 meV when stretched, so dE/d ln V is −1.67 eV and dE/dP is 11.3 meV per GPa.", "The least direct gap changes by +18 meV when squeezed and by −18 meV when stretched, so its dE/d ln V is −0.91 eV and its dE/dP is 6.1 meV per GPa.", "A slope of under 1 eV in the volume is within the method's error, so even its sign is unsure."]}, "run_times": {"this_property": ["r²SCAN relaxation in a fixed cell, 7 runs (20 atoms, 180 k-points): from 14 s (1 step) to 36 s (4 steps) on 16 vCPUs (AMD EPYC), summing to 2.5 min.", "r²SCAN single point with band energies, 3 runs (20 atoms, 36 k-points): from 9 s (bands at 48 k-points) to 12 s (bands at 68 k-points) on 16 vCPUs (AMD EPYC), summing to 33 s.", "Together these used 48 vCPU-minutes."]}}